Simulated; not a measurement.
{"formula": "La3Fe2Ga9", "space_group": "Immm", "property": "relaxed structure and formation energy", "method": {"name": "r²SCAN", "program": "dft", "known_error": "On magnetic metals in our tests, it missed measured formation enthalpies by 0.08 eV per atom and volumes by 2% on average. Its competing phases and elements may have used any of our builds. Put on one zero, their energies agreed within 0.13 meV per atom in nine of ten, but about one magnetic run in fifty ended in another state."}, "notes": ["The hull is built from a list of measured and predicted phases of these elements, in the same method. Most of those were relaxed by a learned potential and then loosely by DFT, which in a few left the potential's cell as it was.", "In our tests the cohesive energies of 22 transition metals missed by 0.4 eV per atom on average, and a compound carries its elements' errors in proportion.", "The states at the Fermi level are averaged over about 0.1 eV.", "A label such as La1 counts that element's sites, in the structure's order.", "The formation energy is relative to double hcp La, ferromagnetic bcc Fe and α-Ga.", "Our list of phases has no other structure of this formula, so none was compared.", "r²SCAN puts the magnetic metals Cr, Fe and Co too low in energy beside many of their compounds, so one that has been made can seem unstable, most of all where that element is among its competing phases. In our tests, the formation energies of CoSb, Co₂P, Zr₂Co, HfCo₂, FeGe, FeSi and Cr₃Si lay about 0.1 to 0.2 eV per atom above measured ones, but those of Pt's alloys with Cr or Fe (CrPt₃, FePt, FePt₃ and Fe₃Pt) lay about as far below.", "r²SCAN can give a metal moments that are too large, or that the real one lacks, and can choose the wrong order."], "values": {"formation_energy_eV_per_atom": -0.489, "energy_above_hull_meV_per_atom": 111, "cohesive_energy_eV_per_atom": 3.82, "band_gap_eV": 0.0, "states_at_fermi_level_per_eV_per_atom": 0.41, "unenhanced_sommerfeld_coefficient_mJ_per_K2_per_mol_of_atoms": 0.97, "density_g_per_cm3": 7.01, "volume_Å3_per_atom": 19.56, "magnetic_order": "antiferromagnetic", "kind_of_order_is_decided_in_this_method": true, "net_moment_μB_per_formula_unit": 0.0, "dimensions_of_bonding": 3, "is_polar": false, "nearest_neighbours_Å": {"Fe–Ga": 2.51, "Ga–Ga": 2.61, "La–Ga": 3.17}, "neighbours": {"La1": "12 Ga (4 at 3.21 and 8 at 3.27 Å), 4 Fe at 3.58 Å and 2 La at 3.97 Å", "La2": "14 Ga at 3.17 to 3.63 Å, 2 Fe at 3.19 Å and 1 La at 3.97 Å", "Fe": "8 Ga (2 at 2.51, 4 at 2.71 and 2 at 3.01 Å) and 4 La (2 at 3.19 and 2 at 3.58 Å)", "Ga1": "4 Ga at 2.71 Å, 4 Fe at 3.01 Å and 4 La at 3.25 Å [distorted cuboctahedron]", "Ga2": "4 Ga (2 at 2.61, 1 at 2.71 and 1 at 2.84 Å), 2 Fe at 2.71 Å and 4 La (2 at 3.17, 1 at 3.21 and 1 at 3.63 Å) [1 more Ga at 3.25 Å]", "Ga3": "1 Fe at 2.51 Å, 4 Ga (2 at 2.61, 1 at 2.76 and 1 at 2.84 Å) and 5 La (2 at 3.22, 2 at 3.27 and 1 at 3.58 Å)"}, "lowest_mixture_of_other_formulas": [{"formula": "La3Ga8", "space_group": "Immm", "share_of_atoms": 0.524, "formation_energy_eV_per_atom": -0.727, "structure_is_from": "Alexandria"}, {"formula": "LaGa3", "space_group": "C2/m", "share_of_atoms": 0.286, "formation_energy_eV_per_atom": -0.682, "structure_is_by_analogy": true}, {"formula": "Fe3Ga", "space_group": "Pm-3m", "share_of_atoms": 0.191, "formation_energy_eV_per_atom": -0.126, "structure_is_from": "the Materials Project"}], "energy_above_that_mixture_meV_per_atom": 111}, "structure": {"cell": {"a": 4.341, "b": 9.881, "c": 12.767}, "sites": [["La", "2a", 0, 0, 0], ["La", "4i", 0, 0, 0.3109], ["Fe", "4h", 0, 0.2113, 0.5], ["Ga", "2d", 0.5, 0, 0.5], ["Ga", "8l", 0, 0.2808, 0.1271], ["Ga", "8l", 0, 0.3605, 0.3412]], "relaxed_in": "r²SCAN", "before_relaxation": {"source": "a guess, made by putting other elements into a known structure and scaling its cell", "space_group": "Immm", "cell": {"a": 4.335, "b": 9.651, "c": 12.767}, "sites": [["La", "2a", 0, 0, 0], ["La", "4i", 0, 0, 0.3004], ["Fe", "4h", 0, 0.1746, 0.5], ["Ga", "2d", 0.5, 0, 0.5], ["Ga", "8l", 0, 0.2836, 0.1317], ["Ga", "8l", 0, 0.3639, 0.3468]]}}, "notes_on_the_results": {"notes": ["DFT reaches this structure both by itself and after a learned potential has taken the relaxation's first steps. No distortion of lower symmetry was looked for, except any that an order of spins or orbitals brings, so the crystal may be unstable against one."]}, "run_times": {"relaxation_and_ground_state": ["The learned potential PET-OMat, first guess at the structure, which DFT may not use (14 atoms): 15 s on 4 vCPUs (AMD EPYC).", "r²SCAN single point, 3 runs (14 atoms): from 21 s (135 k-points, light settings) to 36 s (40 k-points, spin-polarised) on 4 vCPUs (Intel Xeon), summing to 86 s.", "r²SCAN single point, 16 runs (spin-polarised): from 7 s (14 atoms, 160 k-points, light settings) to 43 s (28 atoms, 175 k-points) on 16 vCPUs, summing to 4.7 min.", "r²SCAN relaxation, 4 runs (spin-polarised): from 15 s (14 atoms, 135 k-points, 6 steps) to 58 s (14 atoms, 324 k-points, 4 steps) on 16 vCPUs, summing to 2.2 min.", "r²SCAN single point with band energies (28 atoms, 175 k-points, bands at 114 k-points, spin-polarised): 1.7 min on 16 vCPUs (AMD EPYC).", "Together these used 2.4 vCPU-hours."]}}